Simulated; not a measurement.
{"formula": "RbIn2TiBr6", "space_group": "P-1", "property": "magnetic ground state among collinear orders", "method": {"name": "r²SCAN+U+rVV10 (U = 1.4 eV on Ti)", "program": "dft", "known_error": "On oxides and halides with a U in our tests, it told rightly whether a magnet has a net moment or is an antiferromagnet in 158 of 184, missed measured ordered moments by 0.3 μB on average, and gave an order to 10 of 11 that really have none. Its competing phases and elements may have used any of our builds. Put on one zero, their energies agreed within 0.13 meV per atom in nine of ten, but about one magnetic run in fifty ended in another state."}, "notes": ["The moments are spins alone, and a site's is that within a sphere whose radius is about 0.4 of its atom's shortest bond.", "In our tests on five chlorides and bromides, the gap in r²SCAN with a U was up to 1.5 eV too narrow.", "A U can give moments to a compound with one d electron that really has none, as it does the metal SrVO₃, and VO₂, whose ions really pair.", "With a U, an order of the d orbitals can distort a crystal far more than it really does."], "caution": "Some of these results are doubtful; see the notes after them.", "structure": {"cell": {"a": 7.366, "b": 7.392, "c": 7.421, "alpha": 70.27, "beta": 69.88, "gamma": 70.72}, "sites": [["Rb", "1a", 0, 0, 0], ["In", "2i", 0.2642, 0.2836, 0.2567], ["Ti", "1h", 0.5, 0.5, 0.5], ["Br", "2i", 0.178, 0.6695, 0.3745], ["Br", "2i", 0.3237, 0.6233, 0.8236], ["Br", "2i", 0.3789, 0.1818, 0.6675]], "relaxed_in": "r²SCAN+U+rVV10 (U = 1.4 eV on Ti)", "starting_structure": "a calculated one from the Alexandria database"}, "values": {"magnetic_order": "ferromagnetic", "kind_of_order_is_decided_in_this_method": false, "net_moment_μB_per_formula_unit": 1.0, "magnetisation_T": 0.034, "site_moments_μB": {"Ti": 0.88}, "list_of_orders": [{"order": "spins opposed in all of the Ti–Ti pairs at 7.37 Å, all at 7.39 Å and all at 7.42 Å", "energy_meV_per_magnetic_atom": -0.1}, {"order": "spins opposed in all of the Ti–Ti pairs at 7.37 Å, none at 7.39 Å and all at 7.42 Å", "energy_meV_per_magnetic_atom": -0.1}, {"order": "spins opposed in none of the Ti–Ti pairs at 7.37 Å, none at 7.39 Å and all at 7.42 Å", "energy_meV_per_magnetic_atom": 0.0}, {"order": "parallel spins", "energy_meV_per_magnetic_atom": 0}]}, "ground_state": {"method": "r²SCAN+U+rVV10", "program": "dft", "energy_above_hull_meV_per_atom": 47}, "notes_on_the_results": {"notes": ["By their coarse meshes of k-points, the list's energies can be several meV off.", "The crystal's relaxation moved far from the starting structure.", "The crystal's relaxation began in space group R3 with 10 atoms in the primitive cell, and didn't keep that symmetry.", "The magnetic order is undecided, since the lowest states are too close to rank with confidence. One of them has opposed spins and no net moment, and the values are for another. The spins lie 7.4 Å or more apart and hardly couple, so they would be paramagnetic at all but the lowest temperatures.", "No state is clearly lower than this one, of those found from 13 collinear starts. The list's distances and energies, per Ti, are from rougher runs with fewer k-points, on the structure relaxed from parallel spins. With the full k-points, and relaxed only where that promised a gain, the best other state lies 0.1 meV per Ti lower. That is so slight that parallel spins are shown by convention. The gap depends on the order: in r²SCAN+U+rVV10 and on the same k-points, another state, with opposed spins and no net moment, has a gap that is 0.30 eV wider. The list leaves out further states, from 0.0 up.", "The electrons with a U may settle in several states, and this is the lowest that a search found in this cell. The orbitals with a U have less symmetry than the starting structure, and the atoms were free to follow. A run that starts from free atoms' orbitals, with high parallel spins, ends instead in a metal. That lies 36 meV per atom above the lowest state that a search of the orbitals finds, with both on a starting guess that a learned potential had relaxed and DFT hadn't."]}}